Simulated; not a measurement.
{"formula": "NiRhTaO6", "space_group": "P4_2nm", "property": "electric field gradients and quadrupole couplings", "method": {"name": "r²SCAN+U (U = 2.4 eV on Ni)", "program": "our DFT code", "known_error": "In our tests on 74 crystals, none a known magnet or with a U, 83 quadrupole couplings lay typically 10% from the measured ones, but small ones can be far off, and in four salts with nearly degenerate d orbitals Fe's Mössbauer splittings were mostly 1.6 to 3 times too large."}, "notes": ["The gradients are for atoms at rest. Vzz is the tensor's principal value of largest size. A coupling is the size of eQVzz/h, for the isotope's tabulated quadrupole moment Q (Stone, IAEA, INDC(NDS)-0833, 2021). A site's number counts its element's sites in the structure's order.", "Spin–orbit coupling is left out, which can move the gradients at and beside Ta. In our tests it moved some heavy elements' by next to nothing, and Bi's in Bi₂Se₃ by over half.", "The gradient at Ni is less sure than the known error says. In our repeats of gradients over 0.3 × 10²¹ V/m² that passed our other checks, our DFT code's and VASP's sizes differed by over a quarter at 17 of 48 sites of Ni and 12 of 44 of Ir, against 4% of all others.", "The gradients are those of the magnetic state, whose order, uneven filling of the orbitals or slight distortion can give a site a gradient or an asymmetry that the structure's symmetry forbids. Where it makes a site's atoms differ, the largest is given. An NQR line leaves out the hyperfine field of that order, which would split it.", "The remaining notes are on the crystal's structure and ground state.", "The magnetic orders were compared without spin–orbit coupling, which is strong on Rh, and can change which is lowest.", "r²SCAN+U can choose the wrong magnetic order, or give one to a crystal that really has none."], "caution": "The crystal's structure or ground state is in some doubt; see the notes after the results.", "values": {"sites": {"Ni": {"Vzz_1e21_V_per_m2": -3.11, "asymmetry": 0.01, "isotope": "61Ni", "quadrupole_coupling_size_MHz": 12.2, "highest_NQR_line_MHz": 6.08}, "Rh": {"Vzz_1e21_V_per_m2": 13.1, "asymmetry": 0.14}, "Ta": {"Vzz_1e21_V_per_m2": 14.3, "asymmetry": 0.26, "isotope": "181Ta", "quadrupole_coupling_size_MHz": 1097, "highest_NQR_line_MHz": 234}, "O1": {"Vzz_1e21_V_per_m2": 8.21, "asymmetry": 0.15, "Vzz_axis": "towards a neighbouring Rh", "isotope": "17O", "quadrupole_coupling_size_MHz": 5.08, "highest_NQR_line_MHz": 1.52}, "O2": {"Vzz_1e21_V_per_m2": 6.91, "asymmetry": 0.56, "Vzz_axis": "towards a neighbouring Rh", "isotope": "17O", "quadrupole_coupling_size_MHz": 4.28, "highest_NQR_line_MHz": 1.22}, "O3": {"Vzz_1e21_V_per_m2": 7.5, "asymmetry": 0.49, "Vzz_axis": "towards a neighbouring Rh", "isotope": "17O", "quadrupole_coupling_size_MHz": 4.65, "highest_NQR_line_MHz": 1.34}}}, "structure": {"cell": {"a": 4.615, "c": 9.118}, "sites": [["Ni", "2a", 0, 0, 0], ["Rh", "2a", 0, 0, 0.3345], ["Ta", "2a", 0, 0, 0.6662], ["O", "4c", 0.1942, 0.1942, 0.5011], ["O", "4c", 0.1971, 0.1971, 0.1715], ["O", "4c", 0.207, 0.207, 0.8279]], "relaxed_in": "r²SCAN+U (U = 2.4 eV on Ni)", "starting_structure": "a calculated one from the Alexandria database"}, "ground_state": {"method": "r²SCAN+U", "program": "our DFT code", "energy_above_hull_meV_per_atom": 77, "magnetic_order": "antiferromagnetic"}, "notes_on_the_results": {"notes": ["By Löwdin's projections, O1's p orbital along the axis of Vzz holds 1.53 electrons, and the two across it 1.70 each on average; O2's p orbital along the axis of Vzz holds 1.54 electrons, and the two across it 1.71 each on average; O3's p orbital along the axis of Vzz holds 1.54 electrons, and the two across it 1.69 each on average. These counts move charge from anions to cations, so they compare only between sites with like neighbours, and to about 0.03 electron. In our tests an imbalance of under 0.2 electron followed the gradient poorly.", "The remaining notes are on the crystal's structure and ground state.", "The electrons with a U may settle in several states, and this is the lowest that a search found in this cell.", "The crystal has moments on Rh, which has no U, and in our tests on such compounds the gap in r²SCAN+U was typically a third of HSE06's."]}, "run_times": {"this_property": ["Our DFT code, r²SCAN+U single point with electric field gradients (36 atoms, 100 k-points, spin-polarised): 37 s on 16 vCPUs (AMD EPYC).", "Our DFT code, r²SCAN+U single point (36 atoms, 100 k-points, spin-polarised): 48 s on 16 vCPUs (AMD EPYC).", "Together these used 23 vCPU-minutes."]}}